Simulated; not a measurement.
{"series": "Core levels after a step on β-Si₃N₄(0001) with 6.0 NH₂ and 6.0 NH per nm²: first HfCl₄ binds at N–H and loses Cl as HCl; then NH₃ replaces the grafted group's Cl with NH₂, releasing HCl (three times); and in this step TiL₄ binds at the grafted group's N–H and loses L as HL", "what_changes": "the ligand L", "about": "These values are gathered from the members' own records, and the series may have further members that aren't given here. A pair of members is compared in the methods that have both. The methods disagree on it if two put it in opposite orders, each by more than any stated margin, and it's otherwise too close to tell if one is within that margin. Signs are counted likewise. A percentage is null where the mean size is within the margin. Agreement between methods doesn't show that they're right.", "quantities": [{"quantity": "Hf 4f7/2 binding energy from the clean face's vacuum level, in eV", "methods_and_checks": ["Plane-wave PAW DFT in VASP 6.6.1, as the difference of total energies with and without a core hole, corrected on a surface for the hole's periodic images. Each functional takes the same structure, which r²SCAN+rVV10 in our DFT code relaxed, mostly from a learned potential's proposal. Each element's binding energies are tied to one measured line, so the functionals' agreement on their size shows little, and it's their changes between members that test them. The runs have a frozen core, and on our test molecules r²SCAN's 2p shifts of Al, Si, P and S were on average 6 to 7% larger than all-electron PySCF's, by up to 0.6 eV, and some metals' were off by as large a share or more. A small shift whose initial- and final-state parts nearly cancel can be off by a larger one. A member with unlike atoms of an element gives the sort that its note names. Unless the quantity names an element, that atom can be of another element from one member to the next, as the one that binds comes first. Outside metals each face has its own zero, its vacuum level, so a change of binding energy between faces includes that of their potentials, and spectra wouldn't show it as it stands. Members can differ in their site and coverage, and their own records have the known errors."], "members": [{"member": "Cl", "note": "4f7/2 of Hf in Cl3H6HfN3Ti, bonded to 3 N, and to 4 N of the surface; its sort is unchecked against measurements", "r²SCAN": 19.71, "HSE06": 19.66, "PBEsol": 19.32}, {"member": "NMe₂", "note": "4f7/2 of Hf in C6H24HfN6Ti, bonded to 3 N, and to 4 N of the surface; its sort is unchecked against measurements", "r²SCAN": 19.29, "HSE06": 19.24, "PBEsol": 18.93}], "agreement": {"margin": 0.1, "all methods": {"on_each_member's_sign": {"agree": 2, "disagree": 0}, "on_each_pair's_order": {"agree": 1, "disagree": 0}}, "HSE06 against r²SCAN": {"on_each_member's_sign": {"agree": 2, "disagree": 0}, "on_each_pair's_order": {"agree": 1, "disagree": 0}, "mean_difference": -0.05, "mean_absolute_difference_as_percent_of_the_mean_size": 0.3, "mean_absolute_difference_in_changes_between_members_as_percent_of_their_mean_size": 0.0}, "PBEsol against r²SCAN": {"on_each_member's_sign": {"agree": 2, "disagree": 0}, "on_each_pair's_order": {"agree": 1, "disagree": 0}, "mean_difference": -0.375, "mean_absolute_difference_as_percent_of_the_mean_size": 1.9, "mean_absolute_difference_in_changes_between_members_as_percent_of_their_mean_size": 7.1}}}, {"quantity": "Ti 2p3/2 binding energy from the clean face's vacuum level, in eV", "methods_and_checks": ["Plane-wave PAW DFT in VASP 6.6.1, as the difference of total energies with and without a core hole, corrected on a surface for the hole's periodic images. Each functional takes the same structure, which r²SCAN+rVV10 in our DFT code relaxed, mostly from a learned potential's proposal. Each element's binding energies are tied to one measured line, so the functionals' agreement on their size shows little, and it's their changes between members that test them. The runs have a frozen core, and on our test molecules r²SCAN's 2p shifts of Al, Si, P and S were on average 6 to 7% larger than all-electron PySCF's, by up to 0.6 eV, and some metals' were off by as large a share or more. A small shift whose initial- and final-state parts nearly cancel can be off by a larger one. A member with unlike atoms of an element gives the sort that its note names. Unless the quantity names an element, that atom can be of another element from one member to the next, as the one that binds comes first. Outside metals each face has its own zero, its vacuum level, so a change of binding energy between faces includes that of their potentials, and spectra wouldn't show it as it stands. Members can differ in their site and coverage, and their own records have the known errors."], "members": [{"member": "Cl", "note": "2p3/2 of Ti in Cl3H6HfN3Ti, bonded to 2 N and 3 Cl, and to N of the surface; its own record has a doubt; its sort is unchecked against measurements. Its energy was slow to settle, probably as electrons drifted into a level that the hole pulls down, so every functional's value may include some or all of that transfer. Its values, but for PBEsol's, are from a second start, which stops sooner, with less transfer of electrons, and where a transfer is real the first may be the better.", "r²SCAN": 460.97, "HSE06": 461.09, "PBEsol": 460.54}, {"member": "NMe₂", "note": "2p3/2 of Ti in C6H24HfN6Ti, bonded to 5 N; its sort is unchecked against measurements", "r²SCAN": 459.97, "HSE06": 460.01, "PBEsol": 459.64}], "agreement": {"margin": 0.1, "all methods": {"on_each_member's_sign": {"agree": 2, "disagree": 0}, "on_each_pair's_order": {"agree": 1, "disagree": 0}}, "HSE06 against r²SCAN": {"on_each_member's_sign": {"agree": 2, "disagree": 0}, "on_each_pair's_order": {"agree": 1, "disagree": 0}, "mean_difference": 0.08, "mean_absolute_difference_as_percent_of_the_mean_size": 0.0, "mean_absolute_difference_in_changes_between_members_as_percent_of_their_mean_size": 8.0}, "PBEsol against r²SCAN": {"on_each_member's_sign": {"agree": 2, "disagree": 0}, "on_each_pair's_order": {"agree": 1, "disagree": 0}, "mean_difference": -0.38, "mean_absolute_difference_as_percent_of_the_mean_size": 0.1, "mean_absolute_difference_in_changes_between_members_as_percent_of_their_mean_size": 10.0}}}, {"quantity": "N 1s binding energy from the clean face's vacuum level, in eV", "methods_and_checks": ["Plane-wave PAW DFT in VASP 6.6.1, as the difference of total energies with and without a core hole, corrected on a surface for the hole's periodic images. Each functional takes the same structure, which r²SCAN+rVV10 in our DFT code relaxed, mostly from a learned potential's proposal. Each element's binding energies are tied to one measured line, so the functionals' agreement on their size shows little, and it's their changes between members that test them. The runs have a frozen core, and on our test molecules r²SCAN's 2p shifts of Al, Si, P and S were on average 6 to 7% larger than all-electron PySCF's, by up to 0.6 eV, and some metals' were off by as large a share or more. A small shift whose initial- and final-state parts nearly cancel can be off by a larger one. A member with unlike atoms of an element gives the sort that its note names. Unless the quantity names an element, that atom can be of another element from one member to the next, as the one that binds comes first. Outside metals each face has its own zero, its vacuum level, so a change of binding energy between faces includes that of their potentials, and spectra wouldn't show it as it stands. Members can differ in their site and coverage, and their own records have the known errors."], "members": [{"member": "Cl", "note": "1s of N in Cl3H6HfN3Ti, bonded to 2 H and Hf; its sort is unchecked against measurements", "r²SCAN": 401.11, "HSE06": 401.11, "PBEsol": 401.15}, {"member": "NMe₂", "note": "1s of N in C6H24HfN6Ti, bonded to 2 H, Ti and Hf; the mean of 1 at 401.51 and 1 at 401.78 in r²SCAN; its sort is unchecked against measurements", "r²SCAN": 401.65, "HSE06": 401.72, "PBEsol": 401.65}], "agreement": {"margin": 0.1, "all methods": {"on_each_member's_sign": {"agree": 2, "disagree": 0}, "on_each_pair's_order": {"agree": 1, "disagree": 0}}, "HSE06 against r²SCAN": {"on_each_member's_sign": {"agree": 2, "disagree": 0}, "on_each_pair's_order": {"agree": 1, "disagree": 0}, "mean_difference": 0.035, "mean_absolute_difference_as_percent_of_the_mean_size": 0.0, "mean_absolute_difference_in_changes_between_members_as_percent_of_their_mean_size": 13.0}, "PBEsol against r²SCAN": {"on_each_member's_sign": {"agree": 2, "disagree": 0}, "on_each_pair's_order": {"agree": 1, "disagree": 0}, "mean_difference": 0.02, "mean_absolute_difference_as_percent_of_the_mean_size": 0.0, "mean_absolute_difference_in_changes_between_members_as_percent_of_their_mean_size": 7.4}}}, {"quantity": "shift from the substrate's own line, of a surface atom that the species has changed, in eV", "methods_and_checks": ["Plane-wave PAW DFT in VASP 6.6.1, as the difference of total energies with and without a core hole, corrected on a surface for the hole's periodic images. Each functional takes the same structure, which r²SCAN+rVV10 in our DFT code relaxed, mostly from a learned potential's proposal. Each element's binding energies are tied to one measured line, so the functionals' agreement on their size shows little, and it's their changes between members that test them. The runs have a frozen core, and on our test molecules r²SCAN's 2p shifts of Al, Si, P and S were on average 6 to 7% larger than all-electron PySCF's, by up to 0.6 eV, and some metals' were off by as large a share or more. A small shift whose initial- and final-state parts nearly cancel can be off by a larger one. A member with unlike atoms of an element gives the sort that its note names. Unless the quantity names an element, that atom can be of another element from one member to the next, as the one that binds comes first. Outside metals each face has its own zero, its vacuum level, so a change of binding energy between faces includes that of their potentials, and spectra wouldn't show it as it stands. Members can differ in their site and coverage, and their own records have the known errors."], "members": [{"member": "Cl", "note": "1s of surface N bonded to H and Si, and to Ti and Hf of the species; its sort is unchecked against measurements", "r²SCAN": -0.01, "HSE06": 0.05, "PBEsol": -0.03}, {"member": "NMe₂", "note": "1s of surface N bonded to H and Si, and to Hf of the species; its sort is unchecked against measurements", "r²SCAN": -0.23, "HSE06": -0.21, "PBEsol": -0.21}], "agreement": {"margin": 0.1, "all methods": {"on_each_member's_sign": {"agree": 1, "disagree": 0, "too_close_to_tell": 1}, "on_each_pair's_order": {"agree": 1, "disagree": 0}}, "HSE06 against r²SCAN": {"on_each_member's_sign": {"agree": 1, "disagree": 0, "too_close_to_tell": 1}, "on_each_pair's_order": {"agree": 1, "disagree": 0}, "mean_difference": 0.04, "mean_absolute_difference_as_percent_of_the_mean_size": 33.3, "mean_absolute_difference_in_changes_between_members_as_percent_of_their_mean_size": 18.2}, "PBEsol against r²SCAN": {"on_each_member's_sign": {"agree": 1, "disagree": 0, "too_close_to_tell": 1}, "on_each_pair's_order": {"agree": 1, "disagree": 0}, "mean_difference": 0.0, "mean_absolute_difference_as_percent_of_the_mean_size": 16.7, "mean_absolute_difference_in_changes_between_members_as_percent_of_their_mean_size": 18.2}}}]}